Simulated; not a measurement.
{"formula": "Rb2LaCeSe4", "space_group": "P2/m", "property": "Bader charges", "method": {"name": "r²SCAN+rVV10, with Bader's analysis of the density", "program": "our DFT code", "known_error": "In our tests on over 100 crystals, our DFT code's and VASP's mean charges of an element differed by 0.01 e in the median, and by about 0.3 e at most, in perchlorates, where our DFT code's match a calculation with all the electrons."}, "notes": ["A Bader charge is not an oxidation state: in a salt it's usually smaller, and in an alloy it also counts how the atoms share the space.", "Our own script averages the atoms' charges, and gives any maximum of the density on a bond between two like atoms of a non-metal or metalloid to those atoms.", "The remaining notes are on the crystal's structure and ground state.", "r²SCAN leaves the 4f electron of trivalent Ce at the Fermi level, which can make an insulator a metal. A partly filled 4f shell has several states in r²SCAN, and a calculation can end in one that is up to 0.1 eV per atom above the lowest.", "r²SCAN+rVV10 can choose the wrong magnetic order, or give one to a crystal that really has none."], "caution": "The crystal's structure or ground state is in some doubt; see the notes after the results.", "structure": {"cell": {"a": 7.651, "b": 4.417, "c": 8.28, "beta": 107.94}, "sites": [["Rb", "1a", 0, 0, 0], ["Rb", "1e", 0.5, 0.5, 0], ["La", "1f", 0, 0.5, 0.5], ["Ce", "1g", 0.5, 0, 0.5], ["Se", "2m", 0.2371, 0, 0.7045], ["Se", "2n", 0.2678, 0.5, 0.2966]], "relaxed_in": "r²SCAN+rVV10", "starting_structure": "a calculated one from the Alexandria database"}, "values": {"mean_charges_e": {"Rb": 0.79, "La": 1.86, "Ce": 1.82, "Se": -1.31}, "mean_basin_volumes_Å3": {"Rb": 29.1, "La": 22.4, "Ce": 21.8, "Se": 41.0}}, "ground_state": {"method": "r²SCAN+rVV10", "program": "our DFT code", "energy_above_hull_meV_per_atom": 0, "magnetic_order": "antiferromagnetic", "kind_of_order_is_decided_in_this_method": false}, "notes_on_the_results": {"notes": ["The remaining notes are on the crystal's structure and ground state.", "The magnetic order is undecided, since the lowest states are too close to rank with confidence.", "The gap depends on the order: in r²SCAN+rVV10 and on the same k-points, another state, with a net moment of 1.0 μB per formula unit, has a gap that is 0.08 eV narrower.", "Beside the open 4f shell of trivalent Ce, the gap in r²SCAN+rVV10 usually opens at the 4f levels, and one of this size was typically a third of HSE06's in our tests."]}, "run_times": {"this_property": ["Our DFT code, r²SCAN+rVV10 single point with Bader charges (16 atoms, 80 k-points, spin-polarised): 94 s on 16 vCPUs (Intel Xeon)."]}}